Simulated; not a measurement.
{"formula": "Ce3NdPm2N6", "space_group": "C2/m", "property": "relaxed structure and formation energy", "method": {"name": "r²SCAN", "program": "our DFT code", "known_error": "On compounds of trivalent lanthanides with 4f in the core in our tests, it missed measured volumes by 1.5% and five formation enthalpies by 0.1 eV per atom on average. Its competing phases and elements may have used any of our builds. Put on one zero, their energies agreed within 0.13 meV per atom in nine of ten, but about one magnetic run in fifty ended in another state."}, "notes": ["A learned potential took the relaxation's first steps, and DFT finished it. No distortion of lower symmetry was looked for, except any that an order of spins or orbitals brings, so the crystal may be unstable against one.", "The hull is built from a list of measured and predicted phases of these elements, in the same method. Most of those were relaxed by a learned potential and then loosely by DFT, which in a few left the potential's cell as it was.", "The density takes Pm's mass number as 145.", "The states at the Fermi level are averaged over about 0.1 eV.", "A label such as Ce1 counts that element's sites, in the structure's order.", "Our list of phases has no other structure of this formula, so none was compared.", "Nd and Pm are calculated as trivalent, with their 4f electrons held in the core, so those moments and levels are left out. Their PAW files are pslibrary's, regenerated with an added f projector that was set by agreement with VASP.", "Holding 4f in the core leaves false steps in formation energy from one lanthanide to the next. The energy above the hull mostly cancels these steps. r²SCAN leaves the 4f electron of trivalent Ce at the Fermi level, which can make an insulator a metal. A partly filled 4f shell has several states in r²SCAN, and a calculation can end in one that is up to 0.1 eV per atom above the lowest. A frozen 4f shell overstates the lanthanides' contraction.", "Promethium has no stable isotope, so this crystal is radioactive.", "r²SCAN can give a metal moments that are too large, or that the real one lacks, and can choose the wrong order.", "The moment on Ce is the spin alone, without the orbital moment, which opposes the spin and is usually larger."], "values": {"formation_energy_eV_per_atom": -1.689, "energy_above_hull_meV_per_atom": 0, "band_gap_eV": 0.0, "states_at_fermi_level_per_eV_per_atom": 0.52, "unenhanced_sommerfeld_coefficient_mJ_per_K2_per_mol_of_atoms": 1.22, "density_g_per_cm3": 7.89, "volume_Å3_per_atom": 16.46, "magnetic_order_without_the_4f_moments_of_Nd_and_Pm": "antiferromagnetic", "kind_of_order_is_decided_in_this_method": true, "net_moment_without_the_4f_moments_of_Nd_and_Pm_μB_per_formula_unit": 0.0, "dimensions_of_bonding": 3, "is_polar": false, "nearest_neighbours_Å": {"Ce–N": 2.5, "Pm–N": 2.57, "Nd–N": 2.59}, "neighbours": {"Ce1": "6 N (2 at 2.50 and 4 at 2.52 Å), 6 Ce (2 at 3.59 and 4 at 3.60 Å), 4 Pm at 3.60 Å and 2 Nd at 3.60 Å [CeN₆ octahedron]", "Ce2": "6 N (2 at 2.50 and 4 at 2.52 Å), 6 Ce (3 at 3.59 and 3 at 3.60 Å), 4 Pm at 3.60 Å and 2 Nd at 3.60 Å [CeN₆ octahedron]", "Nd": "6 N at 2.59 Å, 6 Pm at 3.60 Å and 6 Ce at 3.60 Å [NdN₆ octahedron]", "Pm": "6 N at 2.57 Å, 3 Pm at 3.60 Å, 3 Nd at 3.60 Å and 6 Ce at 3.60 Å [PmN₆ octahedron]", "N1": "3 Ce (1 at 2.50 and 2 at 2.52 Å), 2 Pm at 2.57 Å and 1 Nd at 2.59 Å", "N2": "3 Ce (1 at 2.50 and 2 at 2.52 Å), 2 Pm at 2.57 Å and 1 Nd at 2.59 Å"}, "lowest_mixture_of_other_formulas": [{"formula": "CePmN2", "space_group": "R-3m", "share_of_atoms": 0.667, "formation_energy_eV_per_atom": -1.7, "structure_is_by_analogy": true}, {"formula": "CeNdN2", "space_group": "R-3m", "share_of_atoms": 0.333, "formation_energy_eV_per_atom": -1.664, "structure_is_from": "the Materials Project"}], "energy_above_that_mixture_meV_per_atom": -1}, "structure": {"cell": {"a": 6.229, "b": 10.79, "c": 6.234, "beta": 109.43}, "sites": [["Ce", "2a", 0, 0, 0], ["Ce", "4g", 0, 0.3331, 0], ["Nd", "2d", 0, 0.5, 0.5], ["Pm", "4h", 0, 0.1667, 0.5], ["N", "4i", 0.2509, 0, 0.7594], ["N", "8j", 0.2458, 0.1677, 0.2404]], "relaxed_in": "r²SCAN", "before_relaxation": {"source": "a calculated one from the Alexandria database", "space_group": "C2/m", "cell": {"a": 6.225, "b": 10.779, "c": 6.221, "beta": 109.48}, "sites": [["Ce", "2a", 0, 0, 0], ["Ce", "4g", 0, 0.3332, 0], ["Nd", "2d", 0, 0.5, 0.5], ["Pm", "4h", 0, 0.1667, 0.5], ["N", "4i", 0.2523, 0, 0.7637], ["N", "8j", 0.2442, 0.1678, 0.236]]}}, "notes_on_the_results": {"notes": ["Through its 6 N, each Ce shares edges with 6 Ce, 2 Nd and 4 Pm, and corners with 2 Nd and 4 Pm. Through its 6 N, Nd shares edges with 6 Ce and 6 Pm, and corners with 6 Ce. Through its 6 N, Pm shares edges with 6 Ce, 3 Nd and 3 Pm, and corners with 6 Ce.", "The formation energy is relative to fcc Ce, double hcp Nd, double hcp Pm and N₂ molecules."]}, "run_times": {"relaxation_and_ground_state": ["The learned potential PET-OMat, first guess at the structure, which DFT may not use (12 atoms): 13 s on 4 vCPUs (AMD EPYC).", "Our DFT code, r²SCAN single point, 2 runs (12 atoms): 15 s (60 k-points, spin-polarised) and 21 s (192 k-points, light settings) on 4 vCPUs (Intel Xeon).", "Our DFT code, r²SCAN single point, 17 runs (spin-polarised): from 15 s (12 atoms, 192 k-points, light settings) to 69 s (24 atoms, 256 k-points) on 16 vCPUs, summing to 8.7 min.", "Our DFT code, r²SCAN relaxation (12 atoms, 6×6×6 k-mesh, spin-polarised, 6 steps): 32 s on 16 vCPUs (Intel Xeon).", "Our DFT code, r²SCAN single point with band energies (24 atoms, 256 k-points, bands at 180 k-points, spin-polarised): 4.3 min on 16 vCPUs (Intel Xeon).", "Together these used 3.7 vCPU-hours."]}}